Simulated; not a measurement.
{"formula": "TiTa2O6", "space_group": "C2/m", "property": "surface energy and work function", "of": {"face": "(0 0 1)", "termination": "half a plane of Ti, with O at 0.87 Å beneath it as cut"}, "method": {"name": "r²SCAN on a slab", "program": "dft"}, "notes": ["The cut leaves half of one plane on each side, and a face that ends in a whole plane can have very different values.", "The cut breaks 9.8 Ti–O (1.97 to 2.08 Å) and 6.5 Ta–O (2.09 Å) bonds per nm², for the two new faces together.", "The slab is bare and stoichiometric. A learned potential (PET-OMat) chose its cut and starting positions, from which r²SCAN relaxed it.", "The values leave out spin–orbit coupling.", "The remaining notes are on the crystal's structure and ground state.", "Without a U, r²SCAN can turn an insulating oxide or halide with moments into a metal.", "r²SCAN can give a metal moments that are too large, or that the real one lacks, and can choose the wrong order."], "caution": "Some of these results are doubtful; see the notes after them.", "values": {"surface_energy_J_per_m2": null, "work_function_eV": null}, "structure": {"cell": {"a": 9.062, "b": 6.779, "c": 7.415, "beta": 114.83}, "sites": [["Ti", "2a", 0, 0, 0], ["Ti", "2c", 0, 0, 0.5], ["Ta", "4i", 0.3165, 0, 0.3187], ["Ta", "4i", 0.3308, 0, 0.8226], ["O", "4g", 0, 0.3058, 0], ["O", "4i", 0.1, 0, 0.3092], ["O", "4i", 0.2431, 0, 0.0295], ["O", "4i", 0.4353, 0, 0.6293], ["O", "8j", 0.1729, 0.2043, 0.6711]], "relaxed_in": "r²SCAN", "starting_structure": "a calculated one from the Alexandria database", "slab": {"atoms": 72, "thickness_A": 13.5, "surface_cell": {"a": 5.66, "b": 11.13, "gamma": 77.2}}}, "ground_state": {"method": "r²SCAN", "program": "dft", "energy_above_hull_meV_per_atom": 37, "magnetic_order": "antiferromagnetic", "kind_of_order_is_decided_in_this_method": false}, "notes_on_the_results": {"notes": ["The slab, or the cell that it's set against, may not have kept the crystal's state of spins and orbitals. So its figures are unreliable, and none is given as a value.", "In r²SCAN+U (U = 1.4 eV on Ti) the crystal is a metal. Here it's relaxed and cut without the U, which our slabs keep only for closed shells, or for magnets with a clear gap. The slab's d or f electrons may still have settled in other orbitals than the crystal's, which isn't checked directly.", "The remaining notes are on the crystal's structure and ground state.", "Another structure of this formula, one from the Materials Project in space group C2/m, which starts out like the crystal and relaxes to a lower minimum, lies 8 meV per atom below the crystal."], "on_the_method": {"known_error": "None applies, since it gives no value."}}, "run_times": {"this_property": ["The learned potential PET-OMat, first guess at the structure, which DFT may not use (36 atoms): 8 s on 4 vCPUs (Intel Xeon).", "The learned potential PET-OMat, screening and relaxations of candidate slabs, 5 runs: from 10 s (at most 96 atoms) to 14 min (at most 170 atoms, 12 faces) on 16 vCPUs (AMD EPYC), summing to 25 min.", "r²SCAN relaxation in a fixed cell, 4 runs (spin-polarised, cell with vacuum): from 9.3 min (72 atoms, 28 k-points, 9 steps) to 18 min (144 atoms, 15 k-points, 14 steps) on 16 vCPUs (AMD EPYC), summing to 48 min.", "r²SCAN single point, 7 runs (spin-polarised): from 3.0 min (36 atoms, 500 k-points) to 14 min (108 atoms, 40 k-points, cell with vacuum) on 16 vCPUs (AMD EPYC), summing to 50 min.", "Together these used 33 vCPU-hours.", "These runs were for 4 cuts of its faces together."]}}